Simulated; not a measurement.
{"formula": "TlNiSO4", "space_group": "P2_1/m", "property": "band gap", "method": {"name": "HSE06, without phonons or spin–orbit coupling, but for the values that name the coupling", "program": "dft", "known_error": "In our tests on 44 magnetic insulators of 3d metals, HSE06 missed the measured gap, mostly an edge of absorption, by 0.7 eV on average, and was usually too wide."}, "notes": ["Whether the gap is direct is judged in the zone of the magnetic cell, which is twice as large as the crystal's primitive cell and folds its bands.", "That is with the moments along c, and is only an estimate, since a magnet's band edges may be other states in the two methods.", "The remaining notes are on the crystal's structure and ground state.", "r²SCAN+U can choose the wrong magnetic order, or give one to a crystal that really has none."], "caution": "The crystal's structure or ground state is in some doubt; see the notes after the results.", "values": {"band_gap_eV": 2.16, "gap_type": "indirect", "least_direct_gap_eV": 2.22, "band_gap_with_spin_orbit_eV": 1.89, "sizes_of_the_largest_moments_within_atomic_spheres_μB": {"Ni": 1.06}}, "structure": {"cell": {"a": 5.569, "b": 6.331, "c": 6.396, "beta": 100.54}, "sites": [["Tl", "2e", 0.1237, 0.25, 0.2899], ["Ni", "2e", 0.621, 0.25, 0.2946], ["S", "2e", 0.4994, 0.25, 0.7516], ["O", "2e", 0.6191, 0.25, 0.9753], ["O", "2e", 0.6948, 0.25, 0.6213], ["O", "4f", 0.3362, 0.0645, 0.6966]], "relaxed_in": "r²SCAN+U (U = 2.4 eV on Ni)", "starting_structure": "a calculated one from the Alexandria database"}, "ground_state": {"method": "r²SCAN+U", "program": "dft", "energy_above_hull_meV_per_atom": 172, "band_gap_eV": 1.64, "band_gap_with_spin_orbit_eV": 1.37, "magnetic_order": "antiferromagnetic"}, "notes_on_the_results": {"notes": ["The gap with spin–orbit coupling is HSE06's, less the 0.27 eV that the coupling takes from the gap in r²SCAN+U on this structure.", "The remaining notes are on the crystal's structure and ground state.", "The crystal's relaxation moved far from the starting structure."]}, "run_times": {"this_property": ["HSE06 single point with band energies (28 atoms, 3×3×3 k-mesh, bands at 7 k-points, spin-polarised): 68 s on 32 vCPUs (Intel Xeon)."]}}